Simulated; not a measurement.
{"formula": "Y2BiO2", "space_group": "I4/mmm", "property": "dilute substitutional solute", "of": {"solute": "Ir"}, "method": {"name": "r²SCAN supercell, relaxed in a fixed cell and corrected for its strain", "program": "dft", "known_error": "In pure non-magnetic metals, plain r²SCAN missed 22 measured heats of solution by 0.13 eV on average and up to 0.5, 32 changes of volume by 0.6 Å³ and up to 3.8, with transition metals' the worst, and 18 bindings with a vacancy by 0.07 eV and up to 0.2, and all three heats at saturation were 0.3 to 0.7 eV too high; no compound was checked."}, "notes": ["One atom of Ir took the place of one of Bi or O or Y in a supercell of 60 atoms that repeats every 10.9 Å, and the atoms were relaxed in the fixed cell. Each of three unlike sites was calculated.", "No site between the atoms was calculated. Each relaxation kept its starting symmetry, so a lower form with less would have been missed. Zero-point motion and the entropy of vibrations are left out.", "The values leave out spin–orbit coupling."], "structure": {"cell": {"a": 3.869, "c": 13.491}, "sites": [["Y", "4e", 0, 0, 0.3314], ["Bi", "2a", 0, 0, 0], ["O", "4d", 0, 0.5, 0.25]], "relaxed_in": "r²SCAN", "starting_structure": "a calculated one from the Materials Project"}, "values": {"replaces": "Bi", "heat_of_solution_from_its_element_eV": 1.39, "chemical_potential_of_the_replaced_atom_for_that_heat_from_its_element_eV": -0.93, "heat_of_solution_at_saturation_eV": 2.03, "change_of_volume_Å3_per_solute_atom": 4.4}, "ground_state": {"method": "r²SCAN", "program": "dft", "energy_above_hull_meV_per_atom": 0, "magnetic_order": "none"}, "notes_on_the_results": {"notes": ["Its heat of solution on Bi is 1.39 eV, counted from fcc Ir (space group Fm-3m). That is for the growth of the host that favours the solute most, with a chemical potential, counted from the element at 0 K, of −0.93 eV for Bi, in equilibrium with solid YBi from the Materials Project and solid Y₂O₃ from the Materials Project. It would be 5.57 eV on O and 6.67 eV on Y, in the growth that favours each. So those differences aren't site preferences. In a growth in which the host is poorest in Bi, the Ir prefers the site of Bi to that of O by 4.18 eV. In a growth in which the host is poorest in O, the Ir prefers the site of Bi to that of O by 4.18 eV. In a growth in which the host is poorest in Y, the Ir prefers the site of Bi to that of O by 4.18 eV. At saturation the heat on Bi is 2.03 eV, with chemical potentials, counted from the elements at 0 K, of −0.65 eV for Ir and −0.93 eV for Bi, in equilibrium with solid YBi from the Materials Project, solid Y₂O₃ from the Materials Project and solid YIr₂ from the Materials Project. The higher that is, the less dissolves.", "Relaxing moves the nearest atoms: 8 Y by 0.08 Å outwards on average; 4 Bi by 0.93 Å inwards on average; 8 O by 0.20 Å outwards on average. By the cell's stress and the host's bulk modulus, each atom of Ir would swell the crystal by 4.4 Å³, or 22% of a mean atom's volume. The Ir has next to no moment."]}, "run_times": {"this_property": ["Choice of a supercell: 2 s on 16 vCPUs (AMD EPYC).", "r²SCAN single point, 11 runs: from 24 s (5 atoms, 1,728 k-points) to 6.9 min (60 atoms, 144 k-points, spin-polarised) on 16 vCPUs (AMD EPYC), summing to 26 min.", "r²SCAN relaxation in a fixed cell, 7 runs (60 atoms, 16 k-points): from 40 s (5 steps) to 3.3 min (spin-polarised, 7 steps) on 16 vCPUs (AMD EPYC), summing to 10 min.", "Together these used 9.6 vCPU-hours.", "Its runs, timed or not, include those on the perfect crystal, but not any shared ones behind its elements' energies and its competing phases."]}}